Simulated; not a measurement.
{"formula": "Ba6As2SeS", "space_group": "P2_1/c", "property": "altermagnetism and spin splitting", "method": {"name": "r²SCAN+rVV10", "program": "dft", "known_error": "Its classing of a given order agreed with a second analysis for all 137 antiferromagnets in our tests, so it is as sure as the calculated order and structure."}, "notes": ["These values belong to the calculated collinear order, which may well not be the real one, and another order would have others.", "The remaining notes are on the crystal's structure and ground state.", "r²SCAN+rVV10 can choose the wrong magnetic order, or give one to a crystal that really has none."], "caution": "The crystal's structure or ground state is in some doubt; see the notes after the results.", "values": {"is_altermagnet": false, "largest_spin_moment_within_a_sphere_μB": 0.08}, "structure": {"cell": {"a": 7.647, "b": 8.791, "c": 13.792, "beta": 122.96}, "sites": [["Ba", "4e", 0.0996, 0.0493, 0.2543], ["Ba", "4e", 0.2563, 0.6832, 0.0816], ["Ba", "4e", 0.4136, 0.1892, 0.0792], ["As", "4e", 0.3135, 0.113, 0.7523], ["Se", "2a", 0, 0, 0], ["S", "2d", 0.5, 0, 0.5]], "relaxed_in": "r²SCAN+rVV10", "starting_structure": "a calculated one from the Alexandria database"}, "ground_state": {"method": "r²SCAN+rVV10", "program": "dft", "energy_above_hull_meV_per_atom": 90, "magnetic_order": "antiferromagnetic"}, "notes_on_the_results": {"notes": ["In the calculated order, spins are parallel out to 4.63 Å, and opposed in all of the Ba1–Ba1 pairs at 6.25 Å and in none at 6.37 Å. An element's sites are numbered as they come in the structure. The real crystal's pattern can be another.", "It isn't an altermagnet, since a translation takes one spin's atoms to the other's, which makes the two spins' bands the same at every k-point. None of the orders that were searched is one.", "The remaining notes are on the crystal's structure and ground state.", "In r²SCAN+rVV10, a gap as narrow as this crystal's is often half the real one, or less."]}}